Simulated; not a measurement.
{"formula": "AgInW2O8", "space_group": "P2/c", "property": "surface energy and band edges", "of": {"face": "(0 1 0)", "termination": "4 O, with AgIn at 0.34 Å beneath it as cut"}, "method": {"name": "r²SCAN on a slab, with HSE06 for the band edges that are marked so", "program": "dft", "known_error": "In our tests on ten faces, ionisation energies were on average 0.4 eV off in HSE06 and 0.8 in r²SCAN, and up to 1.1 and 1.7 too low (MgO), and seven faces' affinities 0.3 and 0.4 eV off on average, and up to 0.9 and 1.2; the surface energy is untested."}, "notes": ["The cut breaks 7.7 Ag–O (2.49 Å) and 7.7 In–O (2.29 Å) bonds per nm², for the two new faces together.", "The slab is bare and stoichiometric. A learned potential (PET-OMat) chose its cut and starting positions, from which r²SCAN relaxed it, with its middle held. A reconstruction may have been missed.", "The values leave out spin–orbit coupling.", "The remaining notes are on the crystal's structure and ground state.", "r²SCAN puts Cu's and Ag's filled d levels too high, so such a compound's gap is typically 0.8 to 1.5 eV too narrow, and can close."], "caution": "Some of these results are doubtful; see the notes after them.", "structure": {"cell": {"a": 10.271, "b": 5.84, "c": 5.039, "beta": 90.84}, "sites": [["Ag", "2e", 0, 0.186, 0.25], ["In", "2f", 0.5, 0.1858, 0.25], ["W", "4g", 0.2597, 0.3223, 0.7549], ["O", "4g", 0.1476, 0.1319, 0.6197], ["O", "4g", 0.1714, 0.4051, 0.0622], ["O", "4g", 0.369, 0.3961, 0.4514], ["O", "4g", 0.3847, 0.1234, 0.8963]], "relaxed_in": "r²SCAN", "starting_structure": "a calculated one from the Materials Project", "slab": {"atoms": 72, "thickness_A": 17.5, "surface_cell": {"a": 5.04, "b": 10.27, "gamma": 89.2}}}, "values": {"surface_energy_J_per_m2": 0.49, "ionisation_energy_eV": 6.28, "electron_affinity_eV": 3.88, "ionisation_energy_hse06_eV": 7.1, "electron_affinity_hse06_eV": 3.56, "gap_at_face_eV": 2.41, "tensile_surface_stress_averaged_over_directions_N_per_m": 1.2, "outer_atoms_move_out_from_slab_middle_A": {"O": 0.01}}, "ground_state": {"method": "r²SCAN", "program": "dft", "energy_above_hull_meV_per_atom": 0, "magnetic_order": "none"}, "notes_on_the_results": {"notes": ["The surface stress isn't converged with thickness: a thinner slab gives 1.0 N/m."]}, "run_times": {"this_property": ["The learned potential PET-OMat, first guess at the structure, which DFT may not use (24 atoms): 12 s on 4 vCPUs (AMD EPYC).", "The learned potential PET-OMat, screening and relaxations of candidate slabs, 4 runs: from 3.4 min (at most 128 atoms, 1 face) to 13 min (at most 128 atoms, 14 faces) on 16 vCPUs (AMD EPYC), summing to 28 min.", "r²SCAN relaxation in a fixed cell, 6 runs (cell with vacuum): from 23 s (48 atoms, 8 k-points, 7 steps) to 3.4 min (96 atoms, 8 k-points, 7 steps) on 16 vCPUs (Intel Xeon), summing to 7.0 min.", "r²SCAN single point, 8 runs (cell with vacuum): from 21 s (72 atoms, 8 k-points) to 60 s (96 atoms, 8 k-points) on 16 vCPUs (Intel Xeon), summing to 4.4 min.", "r²SCAN single point, 4 runs: from 24 s (24 atoms, 48 k-points) to 34 s (48 atoms, 6 k-points, cell with vacuum) on 4 vCPUs (Intel Xeon), summing to 1.9 min.", "r²SCAN single point with band energies, 3 runs (cell with vacuum): from 51 s (72 atoms, 8 k-points, bands at 22 k-points) to 2.2 min (72 atoms, 16 k-points, bands at 38 k-points) on 16 vCPUs (Intel Xeon), summing to 5.1 min.", "r²SCAN single point with band energies, 2 runs (24 atoms, bands at 1 k-point): 18 s (24 k-points) and 29 s (36 k-points) on 4 vCPUs (Intel Xeon).", "HSE06 single point with band energies (24 atoms, 36 k-points, bands at 6 k-points): 40 s on 16 vCPUs (AMD EPYC).", "HSE06 single point, 3 runs (cell with vacuum): from 93 s (48 atoms, 6 k-points) to 5.6 min (72 atoms, 6 k-points) on 16 vCPUs (Intel Xeon), summing to 9.2 min.", "Together these used 15 vCPU-hours.", "These runs were for 3 cuts of its faces together."]}}